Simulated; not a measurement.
{"formula": "Y2AsP", "space_group": "R-3m", "property": "relaxed structure and formation energy", "method": {"name": "r²SCAN", "program": "dft", "known_error": "On compounds other than oxides and halides in our tests, it missed measured formation enthalpies by 0.06 eV per atom and volumes by 1.6% on average. Its competing phases and elements may have used any of our builds. Put on one zero, their energies agreed within 0.13 meV per atom in nine of ten, but about one magnetic run in fifty ended in another state."}, "notes": ["A learned potential took the relaxation's first steps, and DFT finished it. No distortion of lower symmetry was looked for, except any that an order of spins or orbitals brings, so the crystal may be unstable against one.", "The hull is built from a list of measured and predicted phases of these elements, in the same method. Most of those were relaxed by a learned potential and then loosely by DFT, which in a few left the potential's cell as it was.", "In our tests the cohesive energies of 22 transition metals missed by 0.4 eV per atom on average, and a compound carries its elements' errors in proportion.", "The states at the Fermi level are averaged over about 0.1 eV.", "The formation energy is relative to hcp Y (ferromagnetic in r²SCAN, unlike the real metal; the moments lower that metal by about 40 meV per Y atom), black As (not its usual form) and black P (measured enthalpies usually start from red P or else from white P, which lies higher).", "Our list of phases has no other structure of this formula, so none was compared."], "structure": {"cell": {"a": 4.067, "c": 19.942}, "sites": [["Y", "6c", 0, 0, 0.248], ["As", "3a", 0, 0, 0], ["P", "3b", 0, 0, 0.5]], "relaxed_in": "r²SCAN", "before_relaxation": {"source": "a calculated one from the Alexandria database", "space_group": "R-3m", "cell": {"a": 4.069, "c": 19.944}, "sites": [["Y", "6c", 0, 0, 0.2477], ["As", "3a", 0, 0, 0], ["P", "3b", 0, 0, 0.5]]}}, "values": {"formation_energy_eV_per_atom": -1.841, "energy_above_hull_meV_per_atom": 3, "cohesive_energy_eV_per_atom": 5.46, "band_gap_eV": 0.0, "states_at_fermi_level_per_eV_per_atom": 0.08, "unenhanced_sommerfeld_coefficient_mJ_per_K2_per_mol_of_atoms": 0.18, "density_g_per_cm3": 4.95, "volume_Å3_per_atom": 23.8, "magnetic_order": "none", "dimensions_of_bonding": 3, "is_polar": false, "nearest_neighbours_Å": {"Y–P": 2.85, "Y–As": 2.9}, "neighbours": {"Y": "3 P at 2.85 Å and 3 As at 2.90 Å [YP₃As₃ octahedron]", "As": "6 Y at 2.90 Å", "P": "6 Y at 2.85 Å"}, "lowest_mixture_of_other_formulas": [{"formula": "YAs", "space_group": "Fm-3m", "share_of_atoms": 0.5, "formation_energy_eV_per_atom": -1.816, "structure_is_from": "the Materials Project"}, {"formula": "YP", "space_group": "Fm-3m", "share_of_atoms": 0.5, "formation_energy_eV_per_atom": -1.872, "structure_is_from": "the Materials Project"}], "energy_above_that_mixture_meV_per_atom": 3}, "notes_on_the_results": {"notes": ["Through its 3 As and 3 P, Y shares edges with 12 Y, and corners with 6 Y (Y–P/As–Y 180°).", "No lower state came from starting with parallel spins.", "It has no gap, as the valence and conduction bands overlap, by at least 0.57 eV."]}, "run_times": {"relaxation_and_ground_state": ["The learned potential PET-MAD, first guess at the structure, which DFT may not use (4 atoms): 12 s on 4 vCPUs (Intel Xeon).", "r²SCAN single point, 4 runs (4 atoms): from 6 s (108 k-points, spin-polarised) to 10 s (392 k-points, spin-polarised, light settings) on 4 vCPUs (AMD EPYC), summing to 29 s.", "r²SCAN relaxation (4 atoms, 500 k-points, 4 steps): 10 s on 4 vCPUs (AMD EPYC).", "r²SCAN relaxation (4 atoms, 2,048 k-points, 4 steps): 11 s on 16 vCPUs (AMD EPYC).", "r²SCAN single point with band energies, 2 runs (4 atoms, 500 k-points): 6 s (bands at 8 k-points) and 8 s (bands at 213 k-points) on 4 vCPUs (AMD EPYC).", "r²SCAN single point with band energies (4 atoms, 500 k-points, bands at 836 k-points): 6 s on 16 vCPUs (AMD EPYC).", "Together these used 8.9 vCPU-minutes."]}}